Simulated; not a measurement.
{"formula": "Ce2SeCl2F2", "space_group": "R-3m", "property": "one free layer's structure and bands, and the energy to peel it off the crystal", "method": {"name": "r²SCAN+rVV10, with HSE06 for the gap that is marked so", "program": "dft", "known_error": "Layers with moments or a Hubbard U are all but untested against measurement, and in our tests of r²SCAN+rVV10 on others its exfoliation energies lay within the wide scatter of measurements for three crystals and 35% under the one measurement for a fourth, the gaps of 11 monolayers were on average a fifth narrower than tunnelling spectra give on a substrate (which itself narrows them), and the ionisation energies of three dichalcogenides were within 0.15 eV of the usual values on a substrate, so that with the narrow gaps their affinities came out 0.4 to 0.6 eV too large, while wide-gap BN's ionisation energy was 1.5 eV too small. Those tests were all without HSE06."}, "notes": ["The gap is called direct or indirect in the zone of the layer's magnetic cell.", "X lies along the layer's a, and Y along its b.", "The f electrons may fill other orbitals in each run in HSE06, which isn't checked, so those gaps are less sure.", "The layer's values leave out spin–orbit coupling.", "The free layer keeps the order of spins that it has within the crystal, and no other was tried.", "The shortest contact between the crystal's layers is Cl–Cl.", "The layer was relaxed with about 14 Å of vacuum between its images, keeping its symmetry, and wasn't tested for distortions or unstable vibrations. Its cell is converged to about 0.3% by its stress, with any steps made between relaxations in fixed cells.", "The space group and the ground state are the bulk crystal's, as are the sizes of the errors in the later notes, though their warnings about the method hold for the layer too.", "The remaining notes are on the crystal's structure and ground state.", "r²SCAN leaves the 4f electron of trivalent Ce at the Fermi level, which can make an insulator a metal. A partly filled 4f shell has several states in r²SCAN, and a calculation can end in one that is up to 0.1 eV per atom above the lowest.", "r²SCAN+rVV10 can choose the wrong magnetic order, or give one to a crystal that really has none."], "caution": "Some of these results are doubtful; see the notes after them.", "structure": {"free_layer": {"layer_group_in_its_standard_setting": "p-3m1", "cell": {"a": 7.18, "b": 8.291, "gamma": 90.0}, "columns": ["element", "x", "y", "height_Å", "moment_within_its_sphere_μB"], "atoms": [["Ce", 0.3333, 0.0, -2.061, -0.95], ["Ce", 0.3333, 0.5, -2.061, 0.95], ["Ce", 0.8334, 0.25, -2.061, 0.95], ["Ce", 0.8334, 0.75, -2.061, -0.95], ["Ce", 0.1666, 0.25, 2.061, 0.95], ["Ce", 0.1666, 0.75, 2.061, -0.95], ["Ce", 0.6666, 0.0, 2.061, -0.95], ["Ce", 0.6666, 0.5, 2.061, 0.95], ["Se", 0.0, 0.0, 0.0, 0.01], ["Se", 0.0, 0.5, 0.0, -0.01], ["Se", 0.5, 0.25, 0.0, -0.01], ["Se", 0.5, 0.75, 0.0, 0.01], ["Cl", 0.0, 0.0, -3.8, 0.0], ["Cl", 0.0, 0.5, -3.8, 0.0], ["Cl", 0.5, 0.25, -3.8, 0.0], ["Cl", 0.5, 0.75, -3.8, 0.0], ["Cl", 0.0, 0.0, 3.8, 0.0], ["Cl", 0.0, 0.5, 3.8, 0.0], ["Cl", 0.5, 0.25, 3.8, 0.0], ["Cl", 0.5, 0.75, 3.8, 0.0], ["F", 0.1667, 0.25, -2.075, 0.0], ["F", 0.1667, 0.75, -2.075, 0.0], ["F", 0.6667, 0.0, -2.075, 0.0], ["F", 0.6667, 0.5, -2.075, 0.0], ["F", 0.3333, 0.0, 2.075, 0.0], ["F", 0.3333, 0.5, 2.075, 0.0], ["F", 0.8333, 0.25, 2.075, 0.0], ["F", 0.8333, 0.75, 2.075, 0.0]], "relaxed_in": "r²SCAN+rVV10"}, "bulk_crystal": {"cell": {"a": 4.145, "c": 31.083}, "sites": [["Ce", "6c", 0, 0, 0.2671], ["Se", "3a", 0, 0, 0], ["Cl", "6c", 0, 0, 0.1219], ["F", "6c", 0, 0, 0.4]], "relaxed_in": "r²SCAN+rVV10", "starting_structure": "a calculated one, made by putting other elements into a structure from the Materials Project or the Crystallography Open Database and relaxing it with the learned potential PET-OMat"}}, "values": {"exfoliation_energy_meV_per_Å2": 13.0, "exfoliation_energy_meV_per_atom": 28, "layer_band_gap_eV": 0.98, "layer_gap_is_direct": null, "layer_least_direct_gap_eV": 0.99, "layer_least_direct_gap_at": "Γ", "layer_band_gap_hse06_eV": 3.74, "layer_ionisation_energy_eV": 5.71, "layer_electron_affinity_eV": 4.72, "layer_magnetic_order": "antiferromagnetic", "layer_thickness_between_outermost_nuclei_Å": 7.6, "layer_strain_when_freed_percent": 0.0, "layer_spacing_in_the_crystal_Å": 10.36, "shortest_contact_between_layers_Å": 3.67}, "ground_state": {"method": "r²SCAN+rVV10", "program": "dft", "energy_above_hull_meV_per_atom": 20, "magnetic_order": "antiferromagnetic", "kind_of_order_is_decided_in_this_method": false}, "notes_on_the_results": {"notes": ["Those differ slightly, which adds to the error of any difference between the runs, and can by itself fail a check.", "The layer's gap comes out indirect, with its valence top at Γ and its conduction bottom at Y, but by under 0.1 eV, too little for the method to settle.", "In HSE06, by the DFT code, at the same positions and without spin–orbit coupling, the layer's gap is 3.74 eV. The crystal's gap in HSE06 is 3.65 eV.", "The cell given is the layer's magnetic one, with 4 times the area of its chemical cell.", "The layer keeps about the crystal's gap, which suggests that its f electrons fill the same orbitals. If they don't, the exfoliation energy may be far off.", "The remaining notes are on the crystal's structure and ground state.", "The magnetic order is undecided, since the states that were compared may fill their orbitals differently.", "Beside the open 4f shell of trivalent Ce, the gap in r²SCAN+rVV10 usually opens at the 4f levels, and one of this size was typically a third of HSE06's in our tests."]}, "run_times": {"this_property": ["r²SCAN+rVV10 single point, 7 runs (28 atoms, spin-polarised): from 3.1 min (80 k-points) to 42 min (20 k-points, cell with vacuum) on 16 vCPUs, summing to 93 min.", "r²SCAN+rVV10 relaxation in a fixed cell, with its SCF unconverged, 3 runs (28 atoms, 20 k-points, spin-polarised, cell with vacuum): 4.2 to 6.1 min each on 16 vCPUs (AMD EPYC), summing to 16 min.", "r²SCAN+rVV10 relaxation in a fixed cell, 3 runs (28 atoms, 20 k-points, spin-polarised, cell with vacuum, 3 steps): 11 to 26 min each on 32 vCPUs, summing to 56 min.", "r²SCAN+rVV10 single point (28 atoms, 80 k-points, spin-polarised): 62 s on 16 vCPUs (AMD EPYC).", "r²SCAN+rVV10 single point with band energies, 2 runs (28 atoms, 20 k-points, spin-polarised, cell with vacuum): 14 min (bands at 57 k-points) and 15 min (bands at 38 k-points) on 16 vCPUs (AMD EPYC).", "HSE06 single point with band energies, 2 runs (28 atoms, spin-polarised): 8.2 min (12 k-points, bands at 3 k-points) and 42 min (4 k-points, bands at 1 k-point, cell with vacuum) on 32 vCPUs (Intel Xeon).", "HSE06 single point with band energies, with its SCF unconverged, 2 runs (28 atoms, 12 k-points, bands at 3 k-points, spin-polarised): 2.8 to 5.0 min each on 16 vCPUs (AMD EPYC).", "PBEsol+U single point, 2 runs (28 atoms, 4 k-points, spin-polarised): 27 to 94 s each on 4 vCPUs (Intel Xeon).", "PBEsol+U single point (28 atoms, 4 k-points, spin-polarised): 72 s on 16 vCPUs (AMD EPYC).", "PBEsol+U search for the lowest filling of the orbitals (28 atoms, 4 k-points, spin-polarised, light settings): 1.9 min on 4 vCPUs (Intel Xeon).", "Together these used 96 vCPU-hours."]}}